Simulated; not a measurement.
{"formula": "Ni3Ir", "space_group": "Pm-3m", "property": "magnetic ordering temperature, exchange couplings and magnons", "method": {"name": "r²SCAN linear response, with a classical Monte Carlo", "program": "The DFT code and UppASD 6.0.2"}, "notes": ["The spins are turned slightly, with all the electrons free to relax, and the energy is mapped on E = −Σ J e·e over pairs of unit vectors, so a positive J favours parallel spins.", "The Curie–Weiss temperature is much rougher than an ordering temperature, and can have the wrong sign where couplings compete.", "A coupling's neighbours are the number of such pairs that an atom of its first site has, on average.", "The values leave out spin–orbit coupling.", "The remaining notes are on the crystal's structure and ground state.", "r²SCAN can give a metal moments that are too large, or that the real one lacks, and can choose the wrong order."], "caution": "Some of these results are doubtful; see the notes after them.", "values": {"curie_temperature_K": 801, "mean_field_temperature_K": 1020, "curie_weiss_temperature_K": 998, "model_keeps_the_order": true, "magnon_bandwidth_meV": 1200, "spin_wave_stiffness_meV_Å2": 710, "exchange_stiffness_pJ_per_m": 21, "mean_spins_with_what_they_induce_μB": {"Ni": 0.9, "Ir": 0.71}, "chief_couplings": [{"pair": "Ni–Ni", "distance_Å": 2.54, "neighbours": 8, "J_meV": 18.9}, {"pair": "Ni–Ni", "distance_Å": 3.6, "neighbours": 4, "J_meV": -5.8}, {"pair": "Ni–Ni", "distance_Å": 3.6, "neighbours": 2, "J_meV": 1.3}, {"pair": "Ni–Ni", "distance_Å": 4.41, "neighbours": 16, "J_meV": 3.3}, {"pair": "Ni–Ni", "distance_Å": 5.09, "neighbours": 4, "J_meV": -8.0}, {"pair": "Ni–Ni", "distance_Å": 5.09, "neighbours": 8, "J_meV": 1.7}, {"pair": "Ni–Ir", "distance_Å": 2.54, "neighbours": 4, "J_meV": 24.0}, {"pair": "Ni–Ir", "distance_Å": 4.41, "neighbours": 8, "J_meV": 2.2}, {"pair": "Ir–Ir", "distance_Å": 3.6, "neighbours": 6, "J_meV": -0.9}, {"pair": "Ir–Ir", "distance_Å": 5.09, "neighbours": 12, "J_meV": -6.0}]}, "structure": {"cell": {"a": 3.598}, "sites": [["Ni", "3c", 0, 0.5, 0.5], ["Ir", "1a", 0, 0, 0]], "relaxed_in": "r²SCAN", "starting_structure": "a calculated one from the Alexandria database"}, "ground_state": {"method": "r²SCAN", "program": "dft", "energy_above_hull_meV_per_atom": 51, "magnetic_order": "ferromagnetic"}, "notes_on_the_results": {"notes": ["In this calculation it is a metal.", "All of one atom's couplings add up to: Ni +260, Ir +275 meV. The model fades them out between 12 and 24 Å, and each sum is of the faded ones, though the chief couplings are given whole.", "In the model this order is stable against every small turn, so no spiral, canting or other order lies lower.", "Moments this small change their size as they turn, which the model leaves out, so the temperatures may be wrong by a factor of two or more. Couplings that oppose this order cancel 39% of those that favour it. The Monte Carlo's figure is sensitive to errors in that share.", "The magnons are from linear spin-wave theory without anisotropy. The higher magnons would be broadened by the electrons' spin flips. The model holds these small moments at a fixed size, so its magnons may be far off.", "The response is on a k-mesh of 2,048 points, with a smearing of 0.1 eV.", "A metal's distant couplings converge slowly. In our test on 142 metals of up to 16 atoms, by the force theorem, a k-mesh 1.5 times as fine, with the couplings faded out by 36 Å, changed the mean-field temperature by a median 1%. It changed those stiffnesses and magnon speeds that we would give as values by a median 3%, and one in ten by over 14%, and it reversed the order's stability against small turns in 9 of the metals.", "The remaining notes are on the crystal's structure and ground state.", "Another structure of this formula, one from Alexandria in space group Pnma, lies 36 meV per atom below the crystal."]}, "run_times": {"this_property": ["r²SCAN single point (4 atoms, 500 k-points, spin-polarised, light settings): 3 s on 4 vCPUs (AMD EPYC).", "r²SCAN single point with exchange couplings (4 atoms, 2,048 k-points, spin-polarised): 14 min on 4 vCPUs (Intel Xeon).", "UppASD, classical Heisenberg Monte Carlo temperature scan with the model's ground state and spin waves (4 spins and 9,840 couplings per cell, supercells of some thousands of spins): 15 min on 4 vCPUs (AMD EPYC).", "Together these used 2.0 vCPU-hours."]}}